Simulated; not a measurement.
{"formula": "CdZn3O4", "space_group": "Pmn2_1", "property": "quasiparticle band gap", "method": {"name": "G₀W₀ from r²SCAN with the DFT code's correction for the incomplete basis and the self-energy's off-diagonal terms, without phonons or spin–orbit coupling, but for the values that name the coupling", "program": "The DFT code, with the basis correction and the off-diagonal terms from", "known_error": "In our tests on 8 compounds of Zn, G₀W₀ from r²SCAN with the basis correction and the self-energy's diagonal alone missed 4 measured band gaps by 0.3 eV on average (by 11% in the median) and by 0.6 at worst, and was too wide in 3 and too narrow in 1. It lay from 0.13 eV below to 1.20 eV above the 4 measured optical gaps, which excitons can lower, and differed from them by 18% in the median. Spin–orbit coupling was included in those tests. This record also has the off-diagonal terms, which usually narrow the gaps of Zn's oxides. With them and with spin–orbit coupling, in 3 compounds of Zn, G₀W₀ from r²SCAN missed 3 measured band gaps by 0.2 eV on average (by 9% in the median) and by 0.3 at worst, and was too wide in 2 and too narrow in 1."}, "notes": ["For the gap with spin–orbit coupling, each band edge is moved as the coupling moves it in r²SCAN.", "Excitons absorb light below this gap: by some tens of meV in a covalent semiconductor, by up to several tenths of an eV in an oxide, and by 1 to 4 eV where molecular ions or separate groups, such as NO₂⁻ or VO₄³⁻, hold them."], "caution": "The crystal's structure or ground state is in some doubt; see the notes after the results.", "structure": {"cell": {"a": 6.657, "b": 5.757, "c": 5.338}, "sites": [["Cd", "2a", 0, 0.1637, 0], ["Zn", "2a", 0, 0.8226, 0.4986], ["Zn", "4b", 0.2486, 0.3361, 0.5005], ["O", "2a", 0, 0.1585, 0.583], ["O", "2a", 0, 0.8025, 0.129], ["O", "4b", 0.2325, 0.6545, 0.6319]], "relaxed_in": "r²SCAN", "starting_structure": "a calculated one from the Alexandria database"}, "values": {"band_gap_eV": 2.36, "gap_type": "direct", "valence_top_at": "Γ", "conduction_bottom_at": "Γ", "least_direct_gap_eV": 2.36, "numerical_error_eV": 0.27, "quasiparticle_weight_at_valence_top": 0.73, "quasiparticle_weight_at_conduction_bottom": 0.8, "gap_between_the_same_states_in_r²SCAN_eV": 0.79, "gap_between_the_same_states_with_bare_exchange_eV": 10.0, "band_gap_with_spin_orbit_eV": 2.34, "least_direct_gap_with_spin_orbit_eV": 2.34}, "measured": ["Measured on Zn3CdO4 (alloy, P63mc): band gap 2.46 eV (film, near-band-edge luminescence)."], "ground_state": {"method": "r²SCAN", "program": "dft", "energy_above_hull_meV_per_atom": 25, "band_gap_eV": 0.79, "magnetic_order": "none"}, "notes_on_the_results": {"notes": ["On 128 k-points, with the screening and the empty bands cut off at 100 eV, G₀W₀'s gap is an unconverged 1.75 eV between the two states that form the edges with the basis correction, but before the bands mix. Extrapolating the mesh, from 64 and 128 points, changes that by +0.06 eV. The DFT code's own correction for the incomplete basis, taken from two further runs on that finer mesh, one without it and one with it and with the program's own choice of bands and screening cutoff, changes it by +0.66 eV. The self-energy's off-diagonal terms, which let the bands mix, are from one more run on that mesh, and change the gap by −0.11 eV. The numerical error is about ±0.27 eV, mostly from the basis. The basis's share of that error isn't measured for this crystal, but is taken as 40% of the correction, and at least 0.25 eV. That of the mixing isn't estimated, and is left out.", "G₀W₀ more than doubles r²SCAN's gap, so it depends more than usual on that start. In our tests on 14 such crystals (with an extrapolated basis), a start from HSE06 gave 0.1 to 1.3 eV more, with a median of 0.45.", "Where r²SCAN mixes Zn's filled 3d levels into the valence top, the off-diagonal terms can undo part of that and raise the top, though no second code has checked by how much.", "The weights Z, the gaps between the same states and any remark on the bands' order are for the states before they mix.", "The compact d levels of Cd and Zn converge very slowly with the basis in GW, so where they form a band edge, the gap rests on the DFT code's correction for that basis, and may be off by a few tenths of an eV. Its accuracy isn't established for Cd and Zn, where the error may be larger.", "Spin–orbit coupling changes r²SCAN's gap by under 0.02 eV.", "The quasiparticle equation is linearised, but for the off-diagonal terms' effect, which is the difference between its roots with and without them. The weights Z are from the runs without the basis correction.", "The DFT code gives the quasiparticle levels and their correction for the basis, and our own scripts extrapolate them in k-points and interpolate them onto a denser mesh of k-points.", "The remaining notes are on the crystal's structure and ground state.", "Learned potentials relaxed some other structures of this formula and put them higher, and DFT didn't calculate them, so one may still be lower."]}, "run_times": {"this_property": ["G₀W₀@r²SCAN quasiparticle energies with their ground state, 2 runs (16 atoms, 545 bands, 100 eV screening cutoff): 43 s (64 k-points) and 57 s (32 k-points) on 16 vCPUs.", "G₀W₀@r²SCAN quasiparticle energies with their ground state (16 atoms, 128 k-points, 545 bands, 100 eV screening cutoff): 4.0 min on 60 vCPUs (Intel Xeon).", "r²SCAN single point with band energies, 2 runs (16 atoms, 120 k-points): 33 s (bands at 17 k-points) and 36 s (bands at 13 k-points) on 4 vCPUs (Intel Xeon).", "G₀W₀@r²SCAN quasiparticle energies without the basis correction, with their ground state (16 atoms, 128 k-points, 545 bands, 100 eV screening cutoff): 28 min on 4 vCPUs (Intel Xeon).", "G₀W₀@r²SCAN quasiparticle energies with the basis correction, with their ground state (16 atoms, 128 k-points, 364 bands, 100 eV screening cutoff): 38 min on 4 vCPUs (Intel Xeon).", "G₀W₀@r²SCAN quasiparticle energies with the basis correction and off-diagonal terms, with their ground state (16 atoms, 128 k-points, 364 bands, 100 eV screening cutoff): 22 min on 4 vCPUs (Intel Xeon).", "r²SCAN+SOC single point with band energies (16 atoms, 72 k-points, with a search for the band edges over many further k-points): 28 s on 16 vCPUs (Intel Xeon).", "Together these used 11 vCPU-hours."]}}